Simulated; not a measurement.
{"formula": "PuHCl5", "space_group": "C2/c", "property": "orbital make-up of the electronic states", "method": {"name": "r²SCAN+rVV10, with Löwdin's projections of the states", "program": "our DFT code", "known_error": "In our tests on 61 crystals, our DFT code and VASP agreed within 0.05 eV on a centre and 1 point on a share nine times in ten, but another choice of orbitals often changes a share by 10 to 60% of itself, and typically moves a centre by 0.1 eV, or by 0.3 for an early metal's d and 0.7 for a metal's p."}, "notes": ["Our DFT code projects the states on free atoms' orbitals, made orthogonal by Löwdin's method, and our own script averages over energy, so counts and shares are approximate.", "A shell's centre is the mean energy of the middle 80% of its filled states, over all its element's atoms, and its marks are the means around their 10% and 90% points. Its count includes its share of the bonds, so a formally empty shell has one too.", "Energies are from the valence-band top, and states are counted down to −12 eV, or −17 for Pu 6d and Cl 3p. A shell may have gaps between its marks, so its centre is a mean and needn't be a level. Weight in a distant band can pull a mark far out, and the centre too.", "In reality the 5f states of Pu are much changed by spin–orbit coupling and by correlation, which are left out, so their figures are only a rough guide.", "The shares of the highest filled and the lowest empty state are means over any states that are degenerate with them. Those within 0.3 eV can differ, since a flatter band nearby can outweigh that state.", "The rest of the states lies in shells that aren't named, such as most elements' outer s, or in no orbital, as between the atoms. Most metals' empty p shells aren't projected on, so their neighbours' counts and shares take in part of that weight.", "The d shell of Pu is wide enough to take in part of the neighbours' states, so its weight in the filled states can be too high.", "The remaining notes are on the crystal's structure and ground state.", "A partly filled 5f shell has several states in r²SCAN, and a calculation can end in one that is up to 0.1 eV per atom above the lowest, with another gap and another ranking of the magnetic orders.", "r²SCAN puts the filled 5f levels of plutonium too high and the empty ones too low, so the real gap may be much wider than r²SCAN's, as it was by 1.5 to 2 eV in our tests of three dioxides.", "r²SCAN+rVV10 can choose the wrong magnetic order, or give one to a crystal that really has none."], "caution": "The crystal's structure or ground state is in some doubt; see the notes after the results.", "structure": {"cell": {"a": 12.524, "b": 6.59, "c": 9.803, "beta": 117.77}, "sites": [["Pu", "4a", 0, 0, 0], ["H", "4e", 0, 0.3355, 0.25], ["Cl", "4e", 0, 0.8326, 0.25], ["Cl", "8f", 0.0873, 0.3311, 0.4266], ["Cl", "8f", 0.2069, 0.1359, 0.1594]], "relaxed_in": "r²SCAN+rVV10", "starting_structure": "a calculated one from the Alexandria database"}, "values": {"filled_shells": {"Pu 6d": {"electrons_per_atom": 2.1, "centre_eV": null, "lower_mark_eV": null, "upper_mark_eV": -1.6}, "Pu 5f": {"electrons_per_atom": 5.0, "centre_eV": -1.07, "lower_mark_eV": -2.2, "upper_mark_eV": -0.2}, "H 1s": {"electrons_per_atom": 0.5, "centre_eV": -5.73, "lower_mark_eV": -5.8, "upper_mark_eV": -5.4}, "Cl 3p": {"electrons_per_atom": 5.2, "centre_eV": -1.99, "lower_mark_eV": -3.7, "upper_mark_eV": -0.9}}, "shares_within_0.3_eV_of_the_valence_band_top_percent": {"Pu 5f": 60, "Cl 3p": 38, "the rest": 2}, "shares_within_0.3_eV_of_the_conduction_band_bottom_percent": {"Pu 5f": 79, "Cl 3p": 19, "the rest": 2}, "shares_of_the_highest_filled_state_percent": {"Pu 5f": 68, "Cl 3p": 31, "the rest": 1}, "shares_of_the_lowest_empty_state_percent": {"Pu 5f": 82, "Cl 3p": 16, "the rest": 2}, "other_spins_edge_below_the_valence_band_top_eV": 0.76, "other_spins_edge_above_the_conduction_band_bottom_eV": 1.28, "top_and_bottom_have_opposite_spins": false}, "ground_state": {"method": "r²SCAN+rVV10", "program": "our DFT code", "energy_above_hull_meV_per_atom": 81, "magnetic_order": "ferromagnetic", "kind_of_order_is_decided_in_this_method": false}, "notes_on_the_results": {"notes": ["Part of Pu 6d lies far down, among the s bands, which pull its lower mark down to −14.5 eV, and can pull its centre too, which comes out at −5.32 eV, so neither is given as a value.", "The remaining notes are on the crystal's structure and ground state.", "The ground state's moments on plutonium are the spins alone, without the orbital moments that spin–orbit coupling brings. The real moments on plutonium, and their order, may be quite different, or they may vanish.", "The magnetic order is undecided, since the lowest states are too close to rank with confidence.", "The gap depends on the order: in r²SCAN+rVV10 and on the same k-points, another state, with opposed spins and no net moment, has a gap that is 0.10 eV wider."]}, "run_times": {"this_property": ["Our DFT code, r²SCAN+rVV10 single point with density of states (14 atoms, 5×5×5 k-mesh, 10×10×10 k-mesh for the density of states, spin-polarised): 4.3 min on 16 vCPUs (Intel Xeon)."]}}